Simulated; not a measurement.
{"property": "binding energies and charge levels of a defect pair", "host": "monoclinic HfO₂", "formula": "HfO2", "space_group": "P2_1/c", "defect": "Ca on a site of Hf next to an interstitial F", "symbol": "Ca_Hf–F_i", "method": "The defects' values and the gaps are calculated by DFT, and not measured. The main ones are the hybrid HSE06's, with PBE0's and r²SCAN's beside them where those were obtained. The program is the DFT code, a plane-wave PAW code, at 420 eV, with one mean-value k-point in each supercell. In every functional the cell is held at r²SCAN's lattice, and the host's sites and the distances between them are r²SCAN's. At each charge r²SCAN relaxed many starts in the small cell (sites, bonds made or broken, spins and random moves), and the best of those in the main cell. HSE06 then relaxed the best few at the charges that might be stable, with further starts where a carrier might settle on one atom. PBE0, whose gap is wider, relaxed HSE06's lowest states again. Charged cells have Kumagai and Oba's correction (Phys. Rev. B 89, 195205), by our own code, with the static permittivity. Band edges are the perfect crystal's in the same functional, a hybrid's from a coarse mesh plus r²SCAN's change to a fine one, and they aren't shifted to the measured gap. As a check of the size, r²SCAN's lowest structures were relaxed again in the large cell. There is no spin–orbit coupling, dispersion term or vibrational energy. Each run's spin is collinear and fixed. Open shells with no net spin were tried only on dangling bonds in a covalent crystal, or where some moments had turned over by themselves. Holes on separate anions were mostly tried only with parallel spins, so their net spin is undecided.", "known_error": "Against 60 measured levels of pairs, most of them in Si and none a deep one in an oxide, this method's HSE06 missed by 0.09 eV on average and by at most 0.42, so close levels or spins may be in the wrong order, and 14 of the 60 came out metastable or at or beyond a band's edge. Against 18 measured binding energies HSE06 missed by 0.21 eV on average and by at most 0.74, nearly always binding too strongly. Other functionals' values weren't checked against measurements. Levels in wide-gap oxides and nitrides are probably less sure, since they move with the share of exact exchange. The large cell moved about 95% of r²SCAN's levels and bindings by 0.09 eV or less, though it tends to move a layered host's further. Searching 61 defects again, with three times the random moves, found a lower state in HSE06 for 5 of them, by 0.2 to 0.5 eV, and at 7 of 183 stable charges.", "definitions": "The two parts are nearest neighbours of their kinds of site, and an interstitial lies beside its partner or on an atom beside it. A binding energy is the separate parts' energy less the pair's, so it's positive where they attract. At a fixed charge the parts share it in the cheapest way that their counted states allow, which may leave a hole (h⁺) or an electron (e⁻) to the crystal. At a given Fermi level each has its own stable charge, and electrons come and go at that level. A neutral defect is the lowest of its neutral state and its charged ones with their carriers given to the crystal, at the band's edge or self-trapped. Each charge has the lowest sites, shape and spin that were found for it, so a level may join states on unlike sites. Levels are thermodynamic. Stable charges, structures and unlabelled values are HSE06's. A level at or just beyond an edge is of a localised state, and may lie inside the real gap, above all where HSE06's is too narrow. Another functional's values are for the same charges, from its own valence band, and may lie outside its own gap. They're left out where no such state was obtained in it, or its lowest isn't counted. A state isn't counted if a carrier has over 30% of its weight spread on the far half of the atoms, so shallow, hydrogen-like levels are missing, and such a donor or acceptor shows as charged across the gap. Nor is one in which the host breaks down at an extreme charge, by joining its anions with more holes than the parts bring or by further atoms leaving their sites, though most that have a milder charge's shape do count, as do most pairs with v_O at +2. Such states weren't searched in full. A state's energy is its cell's less the perfect cell's, with its electrons exchanged at the valence band's top and no reservoir for its atoms. Its nearest atoms are in Å from its middle. An atom's moment is the spin in its share of the cell, which can be a neighbour's dangling bond's. A small v is a vacancy.", "notes_with_values_in_HSE06_unless_they_name_another_method": ["Some of these results are doubtful; see the notes after them."], "band_gap_eV": {"HSE06": 5.69, "PBE0": 6.45, "r2SCAN": 4.59}, "binding_energies": {"at_fixed_charge": [{"reaction": "Ca_Hf(0) + F_i(-1) → Ca_Hf–F_i(-1)", "binding_eV": {"HSE06": 1.93, "PBE0": 1.93, "r2SCAN": 1.9, "r2SCAN_in_the_large_cell": 1.88}}, {"reaction": "Ca_Hf(-2) + F_i(-1) → Ca_Hf–F_i(-3)", "binding_eV": {"HSE06": 0.12, "PBE0": 0.12, "r2SCAN": 0.14, "r2SCAN_in_the_large_cell": 0.11}}], "by_fermi_level_in_HSE06": [{"fermi_level": "the host's own trapped hole's", "reaction": "Ca_Hf(0) + F_i(+1) + 2 e⁻ → Ca_Hf–F_i(-1)", "binding_eV": {"HSE06": 0.34}}, {"fermi_level": "mid-gap", "reaction": "Ca_Hf(-2) + F_i(-1) → Ca_Hf–F_i(-3)", "binding_eV": {"HSE06": 0.12}}, {"fermi_level": "the conduction band's bottom", "reaction": "Ca_Hf(-2) + F_i(-1) → Ca_Hf–F_i(-3)", "binding_eV": {"HSE06": 0.12}}], "between_neutral_defects_in_HSE06": {"doubt": "Undecided, since in HSE06 it would move by +1.5 eV with the rearranged states that aren't counted.", "binding_eV": {"HSE06": 0.76}, "with_their_carriers_in_the_crystal": ["Ca_Hf–F_i(-1)"]}}, "stable_charges_in_HSE06": [-1, -3], "charge_transition_levels": [{"transition": "(-1/-3)", "above_valence_band_eV": {"HSE06": 2.12, "PBE0": 2.51, "r2SCAN": 1.27, "r2SCAN_in_the_large_cell": 1.29}, "below_conduction_band_in_HSE06_eV": 3.56}], "levels_of_metastable_charges_between": [{"transition": "(-1/-2)", "above_valence_band_eV": {"HSE06": 2.33, "r2SCAN": 1.34}, "below_conduction_band_in_HSE06_eV": 3.36}, {"transition": "(-2/-3)", "above_valence_band_eV": {"HSE06": 1.92, "r2SCAN": 1.21}, "below_conduction_band_in_HSE06_eV": 3.77}], "parts_alone": {"Ca_Hf": {"stable_charges_in_HSE06": [0, -2], "charge_transition_levels": [{"transition": "(0/-2)", "above_valence_band_eV": {"HSE06": 1.22, "PBE0": 1.6, "r2SCAN": 0.4, "r2SCAN_in_the_large_cell": 0.41}, "below_conduction_band_in_HSE06_eV": 4.47}], "levels_of_metastable_charges_between": [{"transition": "(0/-1)", "above_valence_band_eV": {"HSE06": 1.55, "PBE0": 1.93, "r2SCAN": 0.52, "r2SCAN_in_the_large_cell": 0.55}, "below_conduction_band_in_HSE06_eV": 4.13}, {"transition": "(-1/-2)", "above_valence_band_eV": {"HSE06": 0.89, "PBE0": 1.27, "r2SCAN": 0.27, "r2SCAN_in_the_large_cell": 0.26}, "below_conduction_band_in_HSE06_eV": 4.8}]}, "F_i": {"stable_charges_in_HSE06": [1, 0, -1], "charge_transition_levels": [{"transition": "(+1/0)", "above_valence_band_eV": {"HSE06": 0.52, "PBE0": 0.9, "r2SCAN": -0.06, "r2SCAN_in_the_large_cell": -0.06}, "below_conduction_band_in_HSE06_eV": 5.17}, {"transition": "(0/-1)", "above_valence_band_eV": {"HSE06": 1.28, "PBE0": 1.66, "r2SCAN": 0.61, "r2SCAN_in_the_large_cell": 0.62}, "below_conduction_band_in_HSE06_eV": 4.41}]}}, "states": [{"method": "HSE06", "charge": -1, "stable_for_fermi_levels_eV": [0.0, 2.12], "net_spin_μB": 0, "structure": "One O lies between the sites, with 1 O at 1.44 Å, 1 Hf at 2.24 Å and 1 Ca at 2.26 Å. One Ca lies on a 7-fold site of Hf, with 7 O at 2.25 to 2.37 Å and 1 F at 2.29 Å. One F lies 0.71 Å from a 3-fold site of O, with 2 Hf at 2.08 to 2.24 Å, 1 Ca at 2.29 Å and 4 O at 2.41 to 2.56 Å.", "energy_eV": {"HSE06": 13105.389}, "of_which_Kumagai_Oba_correction_eV": 0.161, "nearest_atoms": ["O 0.76 -0.58 -1.00", "Ca -1.16 -0.48 0.18", "F 0.40 1.06 0.82", "O 0.34 -1.94 -0.74", "Hf 1.81 2.08 -0.31", "Hf 2.08 -0.23 -2.78", "Hf 1.34 -0.18 2.44", "O -1.87 1.03 -1.34", "O -0.28 -1.30 2.10", "O -2.34 1.07 1.44", "O -2.78 -1.77 1.25", "O -2.25 -1.70 -1.54", "O 1.07 1.47 -2.19", "O 0.12 1.27 3.21", "O 2.83 0.93 1.36", "O 0.53 -1.44 -3.33", "O 2.96 -1.71 -1.48", "O 0.08 3.17 -0.60", "O 2.43 -1.73 1.15", "O 3.33 0.88 -1.21", "Hf 1.90 -3.25 -0.27"], "next_state_found": {"method": "HSE06", "higher_by_eV": {"HSE06": 1.32}, "net_spin_μB": 2, "structure": "One O lies between the sites, with 5 O at 2.12 to 2.68 Å, 2 Hf at 2.18 to 2.23 Å, 1 F at 2.39 Å and 1 Ca at 2.50 Å. One Ca lies on a 7-fold site of Hf, with 7 O at 2.24 to 2.50 Å and 1 F at 2.33 Å. One F lies 0.93 Å from a 3-fold site of O, with 2 Hf at 2.10 to 2.26 Å, 1 Ca at 2.33 Å and 5 O at 2.33 to 2.72 Å. Its largest moments, in μB, are 0.81 on O, 0.79 on O and 0.29 on O."}}, {"method": "HSE06", "charge": -2, "stable_for_fermi_levels_eV": null, "net_spin_μB": 1, "structure": "One O lies between the sites, with 4 O at 2.06 to 2.66 Å, 2 Hf at 2.13 Å, 1 F at 2.37 Å and 1 Ca at 2.45 Å. One Ca lies on a 7-fold site of Hf, with 7 O at 2.21 to 2.45 Å and 1 F at 2.35 Å. One F lies 0.91 Å from a 3-fold site of O, with 2 Hf at 2.12 to 2.22 Å, 5 O at 2.32 to 2.73 Å and 1 Ca at 2.35 Å. Its largest moments, in μB, are 0.64 on O and 0.35 on O.", "energy_eV": {"HSE06": 13107.715}, "of_which_Kumagai_Oba_correction_eV": 0.495}, {"method": "HSE06", "charge": -3, "stable_for_fermi_levels_eV": [2.12, 5.69], "net_spin_μB": 0, "structure": "One Ca lies on a 7-fold site of Hf, with 7 O at 2.23 to 2.47 Å and 1 F at 2.47 Å. One F lies between the sites, with 2 Hf at 2.20 to 2.21 Å, 7 O at 2.35 to 2.73 Å and 1 Ca at 2.47 Å. Those two atoms are 2.47 Å apart. Of the host's other atoms, these have drawn together: Hf–O from 3.73 to 2.88 Å.", "energy_eV": {"HSE06": 13109.633}, "of_which_Kumagai_Oba_correction_eV": 1.009, "nearest_atoms": ["Ca -1.13 -0.16 0.46", "F 1.13 0.16 -0.46", "Hf 2.02 0.17 -2.47", "Hf 1.56 2.27 0.04", "O -0.15 -2.05 -0.22", "O -1.96 1.33 -1.04", "O -0.42 -0.98 2.46", "O 0.27 1.47 1.31", "O 0.99 1.90 -2.03", "O 2.81 -1.38 -1.17", "O -2.48 1.37 1.74", "O -2.91 -1.44 1.56", "O 3.29 1.23 -0.94", "O -2.46 -1.37 -1.24", "O 0.32 -0.91 -2.82", "O 2.29 -1.40 1.47", "Hf 3.83 -0.28 0.47", "O 2.81 1.23 1.68"], "next_state_found": {"method": "HSE06", "higher_by_eV": {"HSE06": 0.28}, "net_spin_μB": 0, "structure": "One Ca lies on a 7-fold site of Hf, with 7 O at 2.22 to 2.42 Å. One F lies between the sites, with 3 Hf at 2.14 to 2.52 Å and 6 O at 2.27 to 2.59 Å. Those two atoms are 2.88 Å apart."}}, {"method": "HSE06", "charge": -5, "stable_for_fermi_levels_eV": null, "net_spin_μB": 0, "structure": "One Ca lies on a 7-fold site of Hf, with 7 O at 2.24 to 2.49 Å and 1 F at 2.52 Å. One F lies between the sites, with 2 Hf at 2.17 to 2.29 Å, 5 O at 2.35 to 2.50 Å and 1 Ca at 2.52 Å. Those two atoms are 2.52 Å apart. Of the host's other atoms, these have drawn together: O–Hf from 3.57 to 2.83 Å.", "energy_eV": {"HSE06": 13122.379}, "of_which_Kumagai_Oba_correction_eV": 2.4}], "search": {"charges_tried": [-5, -4, -3, -2, -1, 0, 1, 2], "r2SCAN_relaxations_in_the_small_cell": 523, "r2SCAN_relaxations_in_the_main_cell": 58, "HSE06_relaxations": 35}, "host_crystal": {"lattice": "relaxed in r²SCAN", "primitive_cell_Å": ["5.1140 0.0000 -0.0063", "0.0000 5.1815 0.0000", "-0.8642 0.0000 5.2243"], "atoms_Å": ["Hf 0.8923 0.2168 1.5230", "Hf 3.3574 4.9648 3.6950", "Hf 3.7896 2.8075 1.0828", "Hf 0.4602 2.3740 4.1351", "O -0.1845 3.8465 2.7241", "O 4.4343 1.3350 2.4938", "O 4.0022 1.2557 5.1060", "O 0.2476 3.9258 0.1120", "O 1.6318 0.8613 3.4243", "O 2.6180 4.3202 1.7937", "O 2.1859 3.4521 4.4058", "O 2.0639 1.7294 0.8121"], "static_permittivity_in_r2SCAN_xx_yy_zz": [19.8, 18.3, 15.0], "supercells": {"small": {"atoms": 96, "nearest_image_Å": 10.6}, "main": {"atoms": 144, "nearest_image_Å": 12.4, "matrix": [[-1, 2, -1], [1, 2, 1], [2, -1, -1]], "k_point": [0.23, -0.23, -0.208]}, "large": {"atoms": 288, "nearest_image_Å": 15.9}}}, "notes_on_the_results": {"notes_with_values_in_HSE06_unless_they_name_another_method": ["Ca_Hf–F_i(-1) is metastable: in r²SCAN the same atoms are 0.61 eV lower as another defect, which isn't counted and wasn't itself searched. There: One Ca lies on a 7-fold site of Hf, with 7 O at 2.19 to 2.44 Å and 1 F at 2.26 Å. One F lies on a 3-fold site of O, with 2 Hf at 2.09 to 2.17 Å, 1 Ca at 2.26 Å and 4 O at 2.45 to 2.66 Å. One O lies 0.79 Å from a 3-fold site of O, with 1 O at 1.48 Å, 2 Hf at 2.16 to 2.24 Å and 1 Ca at 2.44 Å.", "Ca_Hf–F_i(-1) has more of the host's atoms off their sites than at -3, so its further carriers may be held by the rearranged host as much as by the defect.", "In HSE06, for Fermi levels from 0.13 to 1.56 eV, the atoms of Ca_Hf–F_i are lowest at the charge 0, by up to 1.44 eV, with an atom on or near another's site. That is taken as another defect and isn't counted, so the charges that are given as stable there are only metastable. There: One O lies between the sites, with 1 O at 1.33 Å, 1 Ca at 2.27 Å and 2 Hf at 2.52 to 2.79 Å. One Ca lies on a 7-fold site of Hf, with 7 O at 2.24 to 2.36 Å and 1 F at 2.27 Å. One F lies 0.38 Å from a 3-fold site of O, with 2 Hf at 2.10 to 2.20 Å, 1 Ca at 2.27 Å and 5 O at 2.35 to 2.68 Å. Its largest moments, in μB, are 0.62 on O, 0.23 on O and 0.11 on O.", "In r²SCAN, at some Fermi levels, the atoms of Ca_Hf–F_i are lower as another defect of charge +1, which isn't counted. There: One O lies between the sites, with 2 O at 1.46 to 1.48 Å, 2 Hf at 2.42 to 2.48 Å and 1 Ca at 2.60 Å. One Ca lies on a 7-fold site of Hf, with 7 O at 2.15 to 2.60 Å and 1 F at 2.24 Å. One F lies on a 3-fold site of O, with 2 Hf at 2.11 to 2.21 Å, 1 Ca at 2.24 Å and 5 O at 2.45 to 2.74 Å.", "Ca_Hf–F_i(+1) has a state in which atoms of the host have joined or left their sites to take the further holes, which isn't counted. It would lie under the less positive charges for a Fermi level below 0.85 eV.", "Ca_Hf(0) has more of the host's atoms off their sites than at -2, so its further carriers may be held by the rearranged host as much as by the defect.", "Ca_Hf(+1) has a state in which atoms of the host have joined or left their sites to take the further holes, which isn't counted. It would lie under the less positive charges for a Fermi level below 0.74 eV.", "Ca_Hf(+2) has a state in which atoms of the host have joined or left their sites to take the further holes, which isn't counted. It would lie under the less positive charges for a Fermi level below 0.63 eV.", "F_i(+1) is metastable: in r²SCAN the same atoms are 1.47 eV lower as another defect, which isn't counted and wasn't itself searched. There: One F lies on a 3-fold site of O, with 3 Hf at 2.15 to 2.26 Å and 5 O at 2.34 to 2.71 Å. One O lies 0.82 Å from a 3-fold site of O, with 1 O at 1.47 Å and 3 Hf at 2.15 to 2.41 Å. Those two atoms are 2.34 Å apart.", "F_i(+1) is metastable: in HSE06 the same atoms are 0.35 eV lower as another defect, which isn't counted and wasn't itself searched. There: One O lies between the sites, with 3 O at 2.05 to 2.28 Å, 3 Hf at 2.27 to 2.74 Å and 1 F at 2.35 Å. One F lies on a 3-fold site of O, with 3 Hf at 2.17 to 2.25 Å and 5 O at 2.35 to 2.66 Å. Those two atoms are 2.35 Å apart. Its largest moments, in μB, are 1.19 on O, 0.42 on O, 0.28 on O and 0.12 on O.", "F_i(0) has more of the host's atoms off their sites than at -1, so its further carriers may be held by the rearranged host as much as by the defect.", "In r²SCAN, at some Fermi levels, the atoms of F_i are lower as another defect of charge +2, which isn't counted. There: One O lies between the sites, with 1 O at 1.40 Å and 3 Hf at 2.16 to 2.76 Å. One F lies on a 3-fold site of O, with 3 Hf at 2.16 to 2.29 Å and 6 O at 2.48 to 2.76 Å. Those two atoms are 4.08 Å apart. Its largest moments, in μB, are 0.46 on O, 0.24 on O, 0.13 on O and 0.12 on O.", "In HSE06 the host traps a hole by itself, 0.10 eV from the band's edge, so a further one that a defect holds no more than 0.05 eV deeper isn't counted."]}, "run_times": ["search of many r²SCAN relaxations, four at a time, in the small cell, 12 runs (96 to 97 atoms): 1,890 to 6,203 s each on 16 vCPUs (AMD EPYC, Intel Xeon).", "r²SCAN relaxation, in the main cell, 59 runs: 73 to 788 s each on 8 vCPUs (AMD EPYC, Intel Xeon).", "HSE06 band edges, in the primitive cell (12 atoms): 17 s on 32 vCPUs (AMD EPYC).", "r²SCAN band edges, in the primitive cell, 2 runs (12 atoms): 8 to 42 s each on 32 vCPUs (AMD EPYC).", "HSE06 relaxation, in the main cell, 36 runs: 7 to 40 s each on one H100.", "r²SCAN relaxation, in the large cell: 94 s on 32 vCPUs (AMD EPYC).", "r²SCAN relaxation, in the large cell, 3 runs: 7 to 33 s each on one H100.", "PBE0 relaxation, in the main cell, 4 runs: 6 to 15 s each on one H100.", "PBE0 band edges, in the primitive cell (12 atoms): 15 s on 32 vCPUs (AMD EPYC)."]}